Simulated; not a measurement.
{"formula": "C14H14N12O6Zn", "space_group": "P-1", "property": "relaxed structure and formation energy", "method": {"name": "r²SCAN+rVV10", "program": "dft", "known_error": "On molecular and organic crystals with hydrogen in our tests, none with a Hubbard U, it put 14 formation energies 0.1 eV per atom below their measured enthalpies, and made volumes 5% too small, on average. Its competing phases and elements may have used one too. Put on one zero, their energies agreed within 0.13 meV per atom in nine of ten, but about one magnetic run in fifty ended in another state."}, "notes": ["The hull is built from a list of measured and predicted phases of these elements, in the same method. Most of those were relaxed by a learned potential and then loosely by DFT, which in a few left the potential's cell as it was.", "The formation energy leaves out zero-point energy, which matters with so much hydrogen.", "An organic compound can lie far above the hull and still keep, since its bonds change only over high barriers.", "The groups are judged by their atoms' distances, and leave out bonds to metals.", "A label such as C1 counts that element's sites, in the structure's order.", "The formation energy is relative to hcp Zn, graphite, O₂ molecules, N₂ molecules and H₂ molecules.", "Our list of phases has no other structure of this formula, so none was compared.", "The gap in r²SCAN+rVV10 is typically 20 to 30% too narrow, by our tests."], "values": {"formation_energy_eV_per_atom": -0.24, "energy_above_hull_meV_per_atom": 254, "cohesive_energy_eV_per_atom": 4.86, "band_gap_eV": 2.99, "gap_is_direct": false, "least_direct_gap_eV": 3.0, "density_g_per_cm3": 1.9, "volume_Å3_per_atom": 9.53, "magnetic_order": "none", "covalent_groups_of_non_metals_per_formula_unit": {"C7H5N6O2": 2, "H2O": 2}, "dimensions_of_bonding": 1, "is_polar": false, "nearest_neighbours_Å": {"O–H": 0.98, "C–H": 1.08, "C–O": 1.25, "N–N": 1.3, "C–N": 1.33, "Zn–O": 2.07}, "neighbours": {"Zn": "4 O (2 at 2.07 and 2 at 2.08 Å) and 2 N at 2.23 Å [ZnO₄N₂ octahedron, angles 85 to 95°]", "C1": "1 N at 1.34 Å and 2 C at 1.40 and 1.46 Å", "C2, C3 and C4": "1 H at 1.08 to 1.09 Å, 1 N at 1.33 to 1.34 Å and 1 C at 1.39 to 1.40 Å (N–C–C 121 to 122°)", "C5": "2 H at 1.09 Å (110° apart), 1 N at 1.45 Å and 1 C at 1.53 Å (N–C–C 114°)", "C6": "2 O at 1.25 and 1.26 Å (127° apart) and 1 C at 1.53 Å", "C7": "2 N at 1.34 and 1.35 Å and 1 C at 1.46 Å", "O1": "1 C at 1.26 Å and 1 Zn at 2.07 Å (C–O–Zn 125°)", "O2": "2 H at 0.98 and 0.99 Å (107° apart) and 1 Zn at 2.08 Å", "O3": "1 C at 1.25 Å", "N1": "2 C at 1.33 and 1.34 Å (117° apart)", "N2": "2 C at 1.33 and 1.34 Å (118° apart) and 1 Zn at 2.23 Å", "N3 and N6": "1 N at 1.30 to 1.32 Å and 1 C at 1.34 to 1.35 Å (N–N–C 102 to 106°)", "N4": "2 N at 1.32 and 1.33 Å and 1 C at 1.45 Å", "N5": "2 N at 1.30 and 1.33 Å (107° apart)", "H1, H2, H3, H4 and H5": "1 C at 1.08 to 1.09 Å", "H6": "1 O at 0.98 Å, facing 1 N at 1.86 Å (O–H···N 164°)", "H7": "1 O at 0.99 Å, facing 1 O at 1.65 Å (O–H···O 160°)"}, "lowest_mixture_of_other_formulas": [{"formula": "NH4CH2O2N", "space_group": "Ibam", "share_of_atoms": 0.351, "formation_energy_eV_per_atom": -0.731, "structure_is_from": "the Materials Project"}, {"formula": "C3H6N6", "space_group": "P2_1/c", "share_of_atoms": 0.266, "formation_energy_eV_per_atom": -0.23}, {"formula": "C", "share_of_atoms": 0.192}, {"formula": "ZnCO3", "space_group": "R-3c", "share_of_atoms": 0.106, "formation_energy_eV_per_atom": -1.623, "structure_is_from": "the Materials Project"}, {"formula": "N2", "space_group": "P4_2/mnm", "share_of_atoms": 0.085, "formation_energy_eV_per_atom": -0.047, "structure_is_from": "the Materials Project"}], "energy_above_that_mixture_meV_per_atom": 254}, "measured": ["Measured at 291 K: a = 7.399 Å, b = 7.935 Å, c = 9.137 Å, α = 93.16°, β = 97.93° and γ = 114.13° (Yang et al., Journal of Solid State Chemistry, 2012; COD 1563043). The relaxed volume is 6.9% smaller. In the measured cell, the relaxed fractional coordinates put every atom but H within 0.15 Å of its measured place, and every H within 0.57 Å. A measured place of H is often rough, above all where it was found with X-rays, which hardly see H and put it too near the atom that it is bonded to.", "Measured: volume 10.24 Å³/atom (291 K, diffraction)."], "structure": {"cell": {"a": 7.336, "b": 7.934, "c": 8.598, "alpha": 90.79, "beta": 95.72, "gamma": 115.65}, "sites": [["Zn", "1a", 0, 0, 0], ["C", "2i", 0.1553, 0.2563, 0.4936], ["C", "2i", 0.1636, 0.8841, 0.7275], ["C", "2i", 0.1699, 0.7959, 0.5887], ["C", "2i", 0.1616, 0.164, 0.3561], ["C", "2i", 0.1993, 0.5989, 0.1982], ["C", "2i", 0.2153, 0.7873, 0.1438], ["C", "2i", 0.3308, 0.3354, 0.6133], ["O", "2i", 0.0553, 0.7741, 0.0635], ["O", "2i", 0.3107, 0.1684, 0.0032], ["O", "2i", 0.3739, 0.9328, 0.1838], ["N", "2i", 0.0106, 0.723, 0.4793], ["N", "2i", 0.0029, 0.0973, 0.245], ["N", "2i", 0.3517, 0.4566, 0.7333], ["N", "2i", 0.3931, 0.6037, 0.2583], ["N", "2i", 0.4735, 0.5074, 0.1868], ["N", "2i", 0.491, 0.2967, 0.6158], ["H", "2i", 0.0993, 0.5625, 0.2908], ["H", "2i", 0.1335, 0.4911, 0.1021], ["H", "2i", 0.2944, 0.9428, 0.8153], ["H", "2i", 0.2948, 0.1446, 0.3349], ["H", "2i", 0.3067, 0.7837, 0.5658], ["H", "2i", 0.359, 0.2957, 1.0497], ["H", "2i", 0.3649, 0.1005, 0.0764]], "relaxed_in": "r²SCAN+rVV10", "before_relaxation": {"source": "a measured one from the Crystallography Open Database", "space_group": "P-1", "cell": {"a": 7.399, "b": 7.935, "c": 9.137, "alpha": 93.16, "beta": 97.93, "gamma": 114.13}, "sites": [["Zn", "1a", 0, 0, 0], ["C", "2i", 0.1587, 0.2551, 0.485], ["C", "2i", 0.1587, 0.8756, 0.7351], ["C", "2i", 0.1634, 0.7949, 0.5994], ["C", "2i", 0.1651, 0.1722, 0.3497], ["C", "2i", 0.1978, 0.6106, 0.203], ["C", "2i", 0.2178, 0.7921, 0.1432], ["C", "2i", 0.3327, 0.3279, 0.6058], ["O", "2i", 0.0583, 0.7802, 0.0645], ["O", "2i", 0.3051, 0.1664, 0.0122], ["O", "2i", 0.3775, 0.9321, 0.1807], ["N", "2i", 0.0068, 0.7276, 0.4879], ["N", "2i", 0.0081, 0.1086, 0.2378], ["N", "2i", 0.3473, 0.4383, 0.7298], ["N", "2i", 0.392, 0.6125, 0.2632], ["N", "2i", 0.4766, 0.5271, 0.1881], ["N", "2i", 0.4965, 0.2956, 0.6068], ["H", "2i", 0.1164, 0.5886, 0.2805], ["H", "2i", 0.1286, 0.5086, 0.1233], ["H", "2i", 0.2724, 0.9198, 0.8092], ["H", "2i", 0.2819, 0.1604, 0.3363], ["H", "2i", 0.2817, 0.7869, 0.5848], ["H", "2i", 0.3561, 0.2757, 0.989], ["H", "2i", 0.4011, 0.1427, 0.0545]]}}, "notes_on_the_results": {"notes": ["DFT reaches this structure both by itself and after a learned potential has taken the relaxation's first steps. No distortion of lower symmetry was looked for, except any that an order of spins or orbitals brings, so the crystal may be unstable against one.", "Its volume ends 7% smaller than in the measured structure from which it began. The calculation leaves out thermal and zero-point expansion.", "The strongest bonds, judged by their lengths, form chains, and the shortest contact between those is N–H at 1.86 Å. Between atoms other than H it is O–N at 2.81 Å.", "No moments survive from a start with parallel spins.", "The band gap is indirect, from a point near k = (−0.49, 0.28, 0.4) to the zone-boundary point k = (0.5, 0, 0). The least direct gap lies at the zone-boundary point k = (0.5, 0, −0.5). Here k is in the reciprocal axes of the conventional cell."]}, "run_times": {"relaxation_and_ground_state": ["The learned potential PET-MAD, first guess at the structure, which DFT may not use (47 atoms): 22 s on 4 vCPUs (Intel Xeon).", "r²SCAN+rVV10 single point, 2 runs (47 atoms, 3×3×3 k-mesh, spin-polarised): 15 to 16 s each on 16 vCPUs (AMD EPYC).", "r²SCAN+rVV10 relaxation, 5 runs (47 atoms): from 12 s (18 k-points, 2 steps) to 34 s (100 k-points, 2 steps) on 16 vCPUs (AMD EPYC), summing to 2.1 min.", "r²SCAN+rVV10 single point with band energies, 3 runs (47 atoms, 3×3×3 k-mesh): from 11 s (bands at 15 k-points) to 24 s (bands at 108 k-points) on 16 vCPUs (AMD EPYC), summing to 49 s.", "Together these used 57 vCPU-minutes."]}}